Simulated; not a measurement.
{"property": "how strain changes a hop's barrier", "host": "In0.5Ga0.5As ordered in (001) planes", "formula": "InGaAs2", "defect": "an interstitial P", "symbol": "P_i", "method": "Plane-wave PAW DFT, in a supercell of 256 sites with one k-point away from Γ, Gaussian smearing of 0.01 eV and no symmetry, at 0 K and without vibrations, dispersion or spin–orbit coupling. The starts are the lowest form and the highest saddle of the lowest path for long-range travel that a search with elastic bands had found in r²SCAN, without strain and with an older build. r²SCAN relaxed the atoms to 0.005 eV/Å without strain, and to 0.01 at each strain of the series. The saddle, to twice those forces, came from a minimum-mode search that tested its curvature and order once but not its ends, and was mostly followed by relaxations across that mode and our own Newton steps along it. HSE06 and PBEsol each moved the atoms again, without strain. Each method has its own lattice and elastic constants, and its cutoff's middle is 450 eV in r²SCAN, 390 eV in HSE06 and 390 eV in PBEsol. Each relaxed cell was searched for lower electronic states. A strained one starts from the unstrained structure and magnetic order, so another form may come lower under strain. Dipoles come from the stress less the perfect supercell's, averaged over the defect's own symmetry. Charged formation energies have Kumagai and Oba's correction, with r²SCAN's static permittivity and its slope in the strain. Their dipoles take the band edge's own slope, in place of the program's estimated offset. A barrier is a plain difference of energies.", "known_error": "This kind missed its check against measurements. The main methods missed five measured migration volumes, all small, by 93% of their mean size on average. Only one was in a host with a gap, germanium, where r²SCAN has the right sign but over twice the size. No saddle's anisotropy was checked. A migration volume can depend on the supercell's size, mostly in oxides and Ge. In r²SCAN a larger supercell changed 13 of 77 migration volumes by over 10% and 0.5 Å³, with a median of 19% among those. Ten of them were among the 32 in oxides, and two among the five in Ge.", "definitions": "Strain and stress are positive in tension. The conventional cell's a lies along x and its b in the plane of x and y, and tensors are listed as xx, yy, zz, yz, xz and xy. The elastic dipole is minus the formation energy's slope in the strain, with the atoms' chemical potentials fixed. The relaxation volume is that energy's slope in the pressure, where 1 Å³ is 6.24 meV/GPa. It's the crystal's change of volume at a fixed number of sites. An atom's listed neighbours are only its nearest, and may leave out bonds that are over about a tenth longer. This ordered cell's [1 0 0] is zinc blende's [1 1 0]. A charged defect's values depend on where its electrons go, and have the Fermi level tied to the valence band's top unless they name the conduction band. Where a strain splits either edge, dipoles and slopes take its mean. The barrier is the saddle's energy over the lowest form's, which needn't lie beside it, and leaves out the defect's formation. The migration dipole is the saddle's less the mean over the lowest form's orientations, and a positive migration volume means that pressure raises the barrier. Under biaxial strain the crystal is a film on the named plane with a free face, and under uniaxial stress a bar along the named direction with free sides, both by linear elasticity. Slopes are for the printed orientation under each equivalent plane or direction. The series takes at each sign the one that lowers the energy most, as if the defect could turn, and does so for the form and the saddle separately, so it gives the easiest copy of this hop, which needn't be enough for long-range travel. The barrier's slopes hold only while a strain splits the lowest form's orientations by less than kT.", "notes": ["Another saddle on the path lay within 0.15 eV of this one, and could become the highest under strain.", "Another form lay within 0.15 eV of the lowest, and could fall below it under strain.", "This charge needn't be the stable one at a given Fermi level.", "The series changes the barrier by more than the margin at which the search met another path's top. No such rival was strained, so at the larger strains this needn't be the barrier to travel.", "Without strain, one such path runs only within one plane, or any equivalent one, and the search found none as low that spreads further."], "host_crystal": {"space_group": "P-4m2", "a_b_c_Å": {"r²SCAN": [4.153, 4.153, 5.922], "HSE06": [4.16, 4.16, 5.926], "PBEsol": [4.144, 4.144, 5.903]}, "volume_per_atom_Å3": {"r²SCAN": 25.54, "HSE06": 25.64, "PBEsol": 25.35}, "bulk_modulus_GPa": {"r²SCAN": 64, "HSE06": 64, "PBEsol": 61}, "elastic_constants_in_r²SCAN_GPa": {"C11": 118, "C12": 25, "C13": 48, "C33": 99, "C44": 46, "C66": 24}, "band_gap_eV": {"r²SCAN": 0.3, "HSE06": 0.61}, "gap_under_pressure_meV_per_GPa": {"r²SCAN": 96.0, "HSE06": 103.9}}, "lowest_form": {"charge": 1, "net_spin_μB": 0, "structure_in_r²SCAN": {"point_group_within_0.04_Å": "1", "in_words": "One P lies between the sites, with 1 Ga at 2.25 Å and 2 As at 2.33 to 2.34 Å. One Ga has 1 P at 2.25 Å and 2 As at 2.37 to 2.38 Å, and lies 0.96 Å from a site of Ga, which in the perfect crystal has 4 neighbours at a mean 2.48 Å. The host's other largest moves are As by 0.54 Å, As by 0.41 Å, As by 0.32 Å and Ga by 0.32 Å.", "nearest_atoms_Å": ["Ga 0.91 0.60 -0.30", "P -0.91 -0.60 0.30", "As 0.09 -2.56 1.08", "As -2.04 -0.33 -1.73", "As 2.63 -0.03 -1.80", "As 0.48 2.44 1.15", "Ga 0.36 4.33 -0.38"]}, "Bader_charges_and_volumes_in_r²SCAN": "P -0.43 e and 23.2 Å³; Ga +0.73 e and 18.9 Å³; the perfect host's As -0.80 e and 30.9 Å³; the perfect host's Ga +0.78 e and 17.3 Å³; the perfect host's In +0.83 e and 22.9 Å³", "elastic_dipole_eV": {"r²SCAN": [12.3, 15.5, 4.8, 0.2, -1.3, 4.7], "HSE06": [12.1, 15.2, 4.5, 0.4, -1.2, 4.8]}, "relaxation_volume_Å3": {"r²SCAN": 27.6, "HSE06": 26.8}, "relaxation_volume_with_the_Fermi_level_at_the_conduction_band_Å3": {"r²SCAN": 43.0, "HSE06": 43.5}}, "saddle": {"charge": 1, "net_spin_μB": 0, "structure_in_r²SCAN": {"point_group_within_0.04_Å": "1", "in_words": "One P lies between the sites, with 3 As at 2.31 to 2.56 Å, 1 Ga at 2.54 Å and 1 In at 2.73 Å.", "nearest_atoms_Å": ["P 0.00 0.00 0.00", "As 1.13 -1.92 -0.62", "As -1.11 0.22 2.18", "Ga -1.36 -2.01 0.75", "As 0.99 2.27 -0.65", "In 1.03 0.23 -2.52"]}, "Bader_charges_and_volumes_in_r²SCAN": "P -0.37 e and 20.8 Å³", "elastic_dipole_eV": {"r²SCAN": [11.9, 8.6, 7.7, -0.1, -0.2, 0.3], "HSE06": [11.5, 8.5, 7.2, -0.1, -0.2, 0.5]}, "relaxation_volume_Å3": {"r²SCAN": 23.6, "HSE06": 22.8}, "relaxation_volume_with_the_Fermi_level_at_the_conduction_band_Å3": {"r²SCAN": 39.0, "HSE06": 39.4}}, "hop": {"largest_moves_between_its_ends": "P by (0.7, 0.9, -1.1) Å, In by (-0.2, -0.2, -0.9) Å and Ga by (0.7, 0.5, 0.2) Å", "barrier_eV": {"r²SCAN": 0.84, "HSE06": 0.85, "PBEsol": 0.53}, "migration_dipole_eV": {"r²SCAN": [-2.0, -5.3, 2.9, -0.1, -0.2, 0.3], "HSE06": [-2.1, -5.1, 2.7, -0.1, -0.2, 0.5], "PBEsol": [-1.1, -4.3, 2.4, -0.1, -0.1, 0.7]}, "migration_volume_Å3": {"r²SCAN": -4.0, "HSE06": -4.0, "PBEsol": -2.8}, "slopes_of_the_barrier": {"meV_per_%_of_biaxial_strain": {"(0 0 1)": {"r²SCAN": 101, "HSE06": 98, "PBEsol": 78}}, "meV_per_%_of_strain_under_uniaxial_stress": {"[1 0 0]": {"r²SCAN": 33, "HSE06": 33, "PBEsol": 18}, "[0 1 0]": {"r²SCAN": 67, "HSE06": 64, "PBEsol": 53}}}, "classical_rates_with_an_assumed_prefactor_of_1e13_per_s": {"at_400_°C": {"log10_of_hops_per_s": {"r²SCAN": 6.7, "HSE06": 6.6, "PBEsol": 9.0}, "factor_at_1_GPa_of_pressure": {"r²SCAN": 1.5, "HSE06": 1.5, "PBEsol": 1.3}, "range_of_the_methods_in_decades": 2.4}}}, "agreement_of_the_methods": "Each of the defect's volumes and slopes has 2 to 3 methods. Of the 8 that aren't close to zero, they agree on every sign, and their range is a median 12% of the largest size.", "series_in_r²SCAN": {"hydrostatic_pressure": {"volume_change_%": [-1.5, 0.0, 1.5], "pressure_GPa": [1.0, 0.0, -0.92], "lowest_form": {"mean_distance_from_P_to_its_1_nearest_Ga_Å": [2.249, 2.253, 2.258]}, "saddle": {"mean_distance_from_P_to_its_3_nearest_As_Å": [2.437, 2.445, 2.453]}, "barrier_eV": [0.818, 0.842, 0.865]}, "biaxial_strain_on_(0 0 1)": {"strain_%": [-2.0, -1.0, 0.0, 1.0, 2.0], "stress_GPa": [-2.09, -1.0, 0.0, 0.94, 1.8], "volume_change_per_unit_strain": 1.04, "lowest_form": {"mean_distance_from_P_to_its_1_nearest_Ga_Å": [2.245, 2.249, 2.253, 2.258, 2.262]}, "saddle": {"mean_distance_from_P_to_its_3_nearest_As_Å": [2.457, 2.452, 2.445, 2.438, 2.433]}, "barrier_eV": [0.652, 0.743, 0.842, 0.945, 1.052]}, "uniaxial_stress_along_[1 0 0]_unless_another_is_named": {"strain_%": [-1.0, 0.0, 1.0], "stress_GPa": [-0.98, 0.0, 0.93], "volume_change_per_unit_strain": 0.51, "lowest_form": {"direction": ["[1 0 0]", null, "[0 1 0]"], "mean_distance_from_P_to_its_1_nearest_Ga_Å": [2.251, 2.253, 2.255]}, "saddle": {"direction": ["[0 1 0]", null, "[1 0 0]"], "mean_distance_from_P_to_its_3_nearest_As_Å": [2.452, 2.445, 2.443]}, "barrier_eV": [0.791, 0.842, 0.892]}}, "run_times": ["r²SCAN relaxation and search for lower states of the perfect supercell, in the DFT code (256 atoms): 312 s on 32 vCPUs (AMD EPYC).", "r²SCAN relaxation and search for lower states, in the DFT code (257 atoms): 336 s on 32 vCPUs (AMD EPYC).", "r²SCAN relaxations and searches for lower states under strain of the perfect supercell, in the DFT code, 4 runs (256 atoms): 576 to 941 s each on 32 vCPUs (AMD EPYC).", "r²SCAN relaxations and searches for lower states under strain, in the DFT code (257 atoms): 2,704 s on 32 vCPUs (AMD EPYC).", "r²SCAN saddle search and search for lower states, in the DFT code (257 atoms): 1,612 s on 32 vCPUs (AMD EPYC).", "r²SCAN saddle searches and searches for lower states under strain, in the DFT code (257 atoms): 4,912 s on 32 vCPUs (AMD EPYC).", "HSE06 relaxation and search for lower states of the perfect supercell, in the DFT code (256 atoms): 104 s on one H200.", "HSE06 relaxation and search for lower states, in the DFT code (257 atoms): 115 s on one H200.", "HSE06 saddle search and search for lower states, in the DFT code (257 atoms): 127 s on one H200.", "PBEsol relaxation and search for lower states of the perfect supercell, in the DFT code (256 atoms): 207 s on 32 vCPUs (AMD EPYC).", "PBEsol relaxation and search for lower states, in the DFT code (257 atoms): 340 s on 32 vCPUs (AMD EPYC).", "PBEsol saddle search and search for lower states, in the DFT code (257 atoms): 628 s on 32 vCPUs (AMD EPYC)."]}